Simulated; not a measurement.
{"formula": "LaNiO3", "space_group": "R-3c", "property": "surface energy and work function", "of": {"face": "(0 0 0 1)", "termination": "half a plane of Ni, with LaO3 at 1.09 Å beneath it as cut"}, "method": {"name": "r²SCAN on a slab", "program": "dft", "known_error": "In our r²SCAN tests on four faces of Fe and Ni, work functions were 0.25 to 1.0 eV too low, and Fe's mean surface energy matched measurement; other magnets' are untested."}, "notes": ["The slab was started in the crystal's magnetic order, and no other was tried at the face.", "The surface stress is rough: in our test on one face of a metal, it went from 0.8 to 1.9 N/m with the mesh and the thickness.", "The moments are sizes, for each element's outermost atoms, however deep those lie. Each is within a sphere whose radius is about 0.4 of its atom's shortest bond, so a change in that bond at the face changes the value by that alone.", "The cut leaves half of one plane on each side, and a face that ends in a whole plane can have very different values.", "The cut breaks 23.2 La–O (2.71 Å) and 11.6 Ni–O (1.94 Å) bonds per nm², for the two new faces together.", "In r²SCAN+U (U = 2.4 eV on Ni) the crystal is a metal. Here it's relaxed and cut without the U, since our slabs can't be started from the orbitals that it fills with one. The slab's d or f electrons may still have settled in other orbitals than the crystal's, which isn't checked directly.", "The slab's atoms weren't shaken in DFT, so any distortion that orders the orbitals at the face may have been missed. In our tests with a U on six faces whose ions have a choice of orbitals, shaking lowered two surface energies, by 12 and 23%.", "The slab is bare and stoichiometric. A learned potential (PET-OMat) chose its cut and starting positions, from which r²SCAN relaxed it. A reconstruction may have been missed, and no other thickness was tried.", "The remaining notes are on the crystal's structure and ground state.", "Without a U, r²SCAN can turn an insulating oxide or halide with moments into a metal.", "r²SCAN can give a metal moments that are too large, or that the real one lacks, and can choose the wrong order."], "caution": "Some of these results are doubtful; see the notes after them.", "values": {"surface_energy_J_per_m2": 1.54, "work_function_eV": null, "tensile_surface_stress_averaged_over_directions_N_per_m": 0.5, "outer_atoms_move_out_from_slab_middle_A": {"Ni": -0.53}, "moment_within_spheres_of_topmost_atoms_μB": {"Ni": 1.3}, "their_moment_within_spheres_in_the_crystal_μB": {"Ni": 0.98}}, "structure": {"cell": {"a": 5.461, "c": 13.084}, "sites": [["La", "6a", 0, 0, 0.25], ["Ni", "6b", 0, 0, 0], ["O", "18e", 0.4471, 0, 0.25]], "relaxed_in": "r²SCAN", "starting_structure": "a measured one from the Crystallography Open Database", "slab": {"atoms": 60, "thickness_A": 13.1, "surface_cell": {"a": 5.46, "b": 9.46, "gamma": 90.0}}}, "ground_state": {"method": "r²SCAN", "program": "dft", "energy_above_hull_meV_per_atom": 0, "magnetic_order": "ferromagnetic"}, "notes_on_the_results": {"notes": ["The crystal has next to no gap, but the slab has one of 0.32 eV, and its Fermi level is taken at the middle of that. So its levels are unreliable, and aren't given as values.", "Another cut of this face gives 1.7 J/m², as the mean of its two sides.", "The remaining notes are on the crystal's structure and ground state.", "The Ni ions lie on a symmetry axis and, by a rough count from the net moment, may have their d level partly filled, and no run started from a Jahn–Teller distortion that alternates from ion to ion. So r²SCAN could have missed a gap that needs such a distortion, or an order of the orbitals or charges."]}, "run_times": {"this_property": ["The learned potential PET-OMat, first guess at the structure, which DFT may not use (10 atoms): 8 s on 4 vCPUs (Intel Xeon).", "The learned potential PET-OMat, screening and relaxations of candidate slabs, 3 runs (at most 96 atoms): from 41 s (1 face) to 2.0 min (13 faces) on 16 vCPUs, summing to 4.0 min.", "r²SCAN relaxation in a fixed cell, 5 runs (spin-polarised, cell with vacuum): from 5.8 min (40 atoms, 35 k-points, 6 steps) to 3.0 h (60 atoms, 28 k-points, 27 steps) on 16 vCPUs, summing to 5.1 h.", "r²SCAN single point, 10 runs (spin-polarised): from 76 s (10 atoms, 1,500 k-points) to 41 min (60 atoms, 60 k-points, cell with vacuum) on 16 vCPUs, summing to 2.0 h.", "r²SCAN single point with band energies (60 atoms, 60 k-points, bands at 22 k-points, spin-polarised, cell with vacuum): 20 min on 16 vCPUs (AMD EPYC).", "Together these used 120 vCPU-hours.", "These runs were for 5 cuts of its faces together."]}}